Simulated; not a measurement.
{"formula": "TaS2", "space_group": "P6_3/mmc", "property": "relaxed structure and formation energy", "method": {"name": "r²SCAN+rVV10", "program": "our DFT code", "known_error": "On layered crystals in our tests, it missed measured formation enthalpies by 0.08 eV per atom and volumes by 1.9% on average. Its competing phases and elements may have used any of our builds. Put on one zero, their energies agreed within 0.13 meV per atom in nine of ten, but about one magnetic run in fifty ended in another state."}, "notes": ["A learned potential took the relaxation's first steps, and DFT finished it. No distortion of lower symmetry was looked for, except any that an order of spins or orbitals brings, so the crystal may be unstable against one.", "The values with spin–orbit coupling rest on a further run, with no atom moved and the spins started along c. All the others leave it out.", "The hull is built from a list of measured and predicted phases of these elements, in the same method. Most of those were relaxed by a learned potential and then loosely by DFT, which in a few left the potential's cell as it was.", "In our tests the cohesive energies of 22 transition metals missed by 0.4 eV per atom on average, and a compound carries its elements' errors in proportion.", "The states at the Fermi level are averaged over about 0.1 eV.", "The formation energy is relative to bcc Ta and orthorhombic S₈.", "The magnetic orders were compared without spin–orbit coupling, which is strong on Ta, and can change which is lowest."], "caution": "Some of these results are doubtful; see the notes after them.", "structure": {"cell": {"a": 3.326, "c": 13.351}, "sites": [["Ta", "2c", "1/3", "2/3", 0.25], ["S", "4e", 0, 0, 0.1334]], "relaxed_in": "r²SCAN+rVV10", "before_relaxation": {"source": "a calculated one from the Materials Project", "space_group": "P6_3/mmc", "cell": {"a": 3.339, "c": 17.585}, "sites": [["Ta", "2c", "1/3", "2/3", 0.25], ["S", "4e", 0, 0, 0.1619]]}}, "values": {"formation_energy_eV_per_atom": -1.182, "energy_above_hull_meV_per_atom": 26, "cohesive_energy_eV_per_atom": 6.01, "band_gap_eV": 0.0, "states_at_fermi_level_per_eV_per_atom": 0.56, "unenhanced_sommerfeld_coefficient_mJ_per_K2_per_mol_of_atoms": 1.32, "density_g_per_cm3": 6.36, "volume_Å3_per_atom": 21.32, "magnetic_order": "ferromagnetic", "kind_of_order_is_decided_in_this_method": false, "net_moment_μB_per_formula_unit": 0.71, "formation_energy_with_spin_orbit_eV_per_atom": -1.178, "band_gap_with_spin_orbit_eV": 0.0, "states_at_fermi_level_with_spin_orbit_per_eV_per_atom": 0.63, "dimensions_of_bonding": 2, "is_polar": false, "nearest_neighbours_Å": {"Ta–S": 2.47}, "neighbours": {"Ta": "6 S at 2.47 Å and 6 Ta at 3.33 Å [TaS₆ trigonal prism]", "S": "3 Ta at 2.47 Å"}, "lowest_mixture_of_other_formulas": [{"formula": "Ta27S50", "space_group": "P1", "share_of_atoms": 0.828, "formation_energy_eV_per_atom": -1.245, "structure_is_from": "the Materials Project"}, {"formula": "TaS3", "space_group": "P2_1/m", "share_of_atoms": 0.172, "formation_energy_eV_per_atom": -0.964, "structure_is_from": "the Materials Project"}], "energy_above_that_mixture_meV_per_atom": 14}, "measured": ["Measured: Sommerfeld coefficient 2.93 mJ/(K² mol of atoms) (below a charge-density-wave transition at 76 K, on a single crystal).", "Measured on TaS2 (phase not stated): cohesive energy 5.87 eV per atom.", "Measured: density 6.86 g/cm³ (hexagonal).", "Measured: formation enthalpy -354 kJ/mol (powder, Kubaschewski's thermochemical tables).", "Measured: formation enthalpy -1.223 eV/atom (powder, Kubaschewski's thermochemical tables).", "Measured: volume 19.18 Å³/atom (diffraction)."], "repeats": [{"of": "relaxation and ground state", "report": ["VASP relaxed TaS₂ again in r²SCAN+rVV10, from our DFT code's structure but with its own starting spins, with VASP's own PAW files and energies of the elements. Our DFT code's values are in brackets.", "It has space group P6_3/mmc, with a = 3.326 Å (3.326 Å), c = 13.354 Å (13.351 Å), and no atom shifted by more than 0.002 Å within the cell.", "Formation energy: −1.185 eV per atom (−1.182).", "Volume: 21.33 Å³ per atom (21.32).", "Gap: 0.00 eV (0.00).", "Net moment: 0.00 μB per formula unit (0.71).", "Largest site moment: 0.31 μB (0.32).", "Magnetism: undecided, since the lowest states are too close to rank with confidence. One has a net moment of 0.7 μB per formula unit, and the results here are for another, which is antiferromagnetic, with no net moment. Spins are parallel out to 6.65 Å, and opposed in all of the Ta–Ta pairs at 6.95 Å and in all at 7.70 Å. The spins form alternating (001) layers, 6.7 Å apart. The moments within atomic spheres, whose radii are about 0.4 of each atom's shortest bond and so grow with it, are Ta ±0.31 μB. DFT often gives a metal weak moments that the real one lacks, so these may not be real.", "This is the lowest state found from eight collinear starts. On the structure relaxed from parallel spins, rougher runs with fewer k-points give the states these energies in meV per Ta, by the share of Ta–Ta pairs that are opposed: parallel, 0; this order (all at 6.95 Å), +0.2; half at 6.95 Å, +0.3; no moments, +15.5. With each relaxed and with the full k-points, this state lies 0.2 meV per Ta below parallel spins."], "run_times": {"this_calculation": ["The learned potential PET-OMat, finite-difference Hessian to precondition DFT's relaxation, 3 runs (6 atoms): 8 to 9 s each on 4 vCPUs (AMD EPYC), summing to 26 s."]}}], "notes_on_the_results": {"notes": ["The crystal's relaxation moved far from the starting structure.", "Through its 6 S, Ta shares edges with 6 Ta.", "The strongest bonds, judged by their lengths, form layers, and the shortest contact between those is S–S at 3.56 Å.", "The crystal lies 26 meV per atom above another structure of this formula, a measured one (COD 9007815) in space group P6_3/mmc too but with its atoms arranged differently. That structure has a formation energy of −1.209 eV per atom and 19.5 Å³ per atom, and is listed with 6 atoms in its primitive cell. On its own mesh of k-points, that structure's gap is zero in r²SCAN+rVV10 (a full calculation may find another magnetic order, and a gap that differs by about 1 eV).", "The magnetic order is undecided, since the lowest states are too close to rank with confidence. DFT often gives a metal weak moments that the real one lacks, so this one's may not be real.", "Spin–orbit coupling takes its largest spin moment from 0.31 to 0.18 μB."]}, "run_times": {"relaxation_and_ground_state": ["Our DFT code, r²SCAN+rVV10 single point, 7 runs (6 atoms): from 6 s (432 k-points, light settings) to 18 s (432 k-points, spin-polarised, light settings) on 4 vCPUs (AMD EPYC), summing to 76 s.", "Our DFT code, r²SCAN+rVV10 single point, 7 runs (spin-polarised, light settings): from 7 s (12 atoms, 216 k-points) to 34 s (24 atoms, 144 k-points) on 16 vCPUs (AMD EPYC), summing to 94 s.", "Our DFT code, r²SCAN+rVV10 relaxation, 4 runs (6 atoms, spin-polarised): from 6 s (363 k-points, 2 steps) to 21 s (900 k-points, 6 steps) on 16 vCPUs (AMD EPYC), summing to 52 s.", "Our DFT code, r²SCAN+rVV10 single point with band energies, 2 runs (6 atoms, 900 k-points, spin-polarised): 5 s (bands at 32 k-points) and 10 s (bands at 150 k-points) on 16 vCPUs (AMD EPYC).", "Our DFT code, r²SCAN+rVV10 single point with band energies (6 atoms, 900 k-points, bands at 14 k-points, spin-polarised): 19 s on 4 vCPUs (Intel Xeon).", "Our DFT code, r²SCAN+rVV10 single point with density of states (6 atoms, 243 k-points, 1,944-point k-mesh for the density of states, spin-polarised): 9 s on 16 vCPUs (AMD EPYC).", "Our DFT code, r²SCAN+rVV10+SOC single point with density of states (6 atoms, 243 k-points, 1,944-point k-mesh for the density of states): 34 s on 16 vCPUs (AMD EPYC).", "Together these used 61 vCPU-minutes."]}}